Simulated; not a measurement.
{"formula": "Cs3Bi5Cu2S10", "space_group": "Pnnm", "property": "band gap under pressure", "method": {"name": "r²SCAN+rVV10, from cells of slightly less and more volume with the shape and atoms relaxed, at 0 K", "program": "dft", "known_error": "In our tests of r²SCAN on nine mostly stiff crystals without moments, the gap's dE/d ln V was on average 1.0 eV from the measured one and its dE/dP 7 meV per GPa, though a soft crystal's error per GPa can be many times that."}, "notes": ["The remaining notes are on the crystal's structure and ground state.", "The ground state's band edges weren't searched for again with spin–orbit coupling, so its gap with that may be too wide. The ground state's two gaps alone don't show whether spin–orbit coupling has inverted the bands.", "r²SCAN+rVV10 puts Cu's and Ag's filled d levels too high, so such a compound's gap is typically 0.6 to 1.1 eV too narrow, and can close.", "With spin–orbit coupling a gap in r²SCAN+rVV10 is usually too narrow, unless the bands are inverted, so it needn't be nearer the real one than the gap without."], "caution": "Some of these results are doubtful; see the notes after them.", "values": {"gap_slope_with_pressure_meV_per_GPa": 33.3, "gap_slope_with_log_volume_eV": -1.13, "least_direct_gap_slope_with_log_volume_eV": null, "hydrostatic_bulk_modulus_GPa": 33.9}, "structure": {"cell": {"a": 15.06, "b": 17.892, "c": 4.058}, "sites": [["Cs", "2a", 0, 0, 0], ["Cs", "4g", 0.4766, 0.2534, 0], ["Bi", "2c", 0, 0.5, 0], ["Bi", "4g", 0.2559, 0.608, 0], ["Bi", "4g", 0.2886, 0.9099, 0], ["Cu", "4g", 0.2192, 0.2608, 0], ["S", "4g", 0.0961, 0.3646, 0], ["S", "4g", 0.1374, 0.1513, 0], ["S", "4g", 0.2073, 0.7779, 0], ["S", "4g", 0.3216, 0.4714, 0], ["S", "4g", 0.3852, 0.0579, 0]], "relaxed_in": "r²SCAN+rVV10", "starting_structure": "a measured one from the Crystallography Open Database"}, "ground_state": {"method": "r²SCAN+rVV10", "program": "dft", "energy_above_hull_meV_per_atom": 2, "band_gap_eV": 0.71, "band_gap_with_spin_orbit_eV": 0.32, "magnetic_order": "none"}, "notes_on_the_results": {"notes": ["With 2% less and more volume (steps of 0.02 in ln V), and the shape and atoms relaxed, the pressure changes by +0.75 and −0.60 GPa, which is a bulk modulus of 33.9 GPa. Each 1% of volume changes a by 0.29%, b by 0.52% and c by 0.19%.", "The r²SCAN+rVV10 gap changes by +26 meV when squeezed and by −19 meV when stretched, so dE/d ln V is −1.13 eV and dE/dP is 33.3 meV per GPa.", "The least direct gap changes by +26 meV when squeezed and by −8 meV when stretched. Those make no single slope. The squeezed side alone gives a dE/d ln V of −1.31 eV and the stretched side −0.40, and neither counts as a result.", "Spin–orbit coupling more than halves the gap in r²SCAN+rVV10, so these values, which leave it out, may be far off."]}, "run_times": {"this_property": ["r²SCAN+rVV10 relaxation in a fixed cell, 8 runs (40 atoms, 40 k-points): from 35 s (4 steps) to 3.4 min (6 steps) on 16 vCPUs, summing to 17 min.", "r²SCAN+rVV10 single point with band energies, 3 runs (40 atoms, 24 k-points, bands at 19 k-points): 16 to 38 s each on 16 vCPUs, summing to 82 s.", "Together these used 4.9 vCPU-hours."]}}